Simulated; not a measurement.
{"material": "amorphous Al₄₄Zn₃₀Hf₂₆ oxide", "family": "optical oxide films and glasses", "design": {"base": "Al", "second": "Zn", "second_percent": 30, "third": "Hf", "third_percent": 26, "fourth": null, "fourth_percent": 0}, "nominal_atomic_percent": {"Al": 17.74, "Hf": 10.48, "O": 59.68, "Zn": 12.1}, "method": "One cell of this glass, which learned potentials quenched from the melt and DFT then relaxed. One cell's values scatter about the glass's. Springs kept the hot anions from pairing. So fast a quench leaves more disorder than a real glass has, and the composition may really crystallise or unmix. VASP then calculated the cells in r²SCAN+rVV10 at one k-point, without spin. A cell counts as relaxed if no force is over 0.15 eV/Å. A learned potential proposes how the ions follow a strain or a field, and directions in which it slides are pinned. That can leave one cell's modulus a fifth too high. The moduli are Voigt's averages, an upper bound. Neighbours are counted within 1.32 times the cation's usual distance to its three nearest anions, and their means are over the cations. The mean bond length averages each kind of bond's median. The formation energy is from the elements' crystals and molecules, whose runs had their own cutoff and k-meshes, with no correction. The electrons' responses are plain r²SCAN's. The spectrum is of independent electrons on a finer mesh, with the empty bands raised by HSE06's shift. Tauc's line is fitted where α is 30,000 to 200,000 per cm, and no gap is given where it ends well below the cells' lowest transitions. The index is at 633 nm, from ε∞ in a finite field, with that spectrum's dispersion.", "check_against_measurements": {"summary": "Against measurements on dense films and bulk glasses of oxides and oxynitrides, this method's mean error, and its root-mean-square error in a change, were: density 1% low and 5% (45 cases); Young's modulus 18% low and 21% (29 cases); index 1% high and 3% (34 cases); dielectric constant κ 3% low and 37% (76 cases); Tauc gap 13% low and 23% (31 cases, and 1 with no value). Over amorphous materials of all sorts, they were 1% high and 2% for 50 bond lengths, and 1% high and 13% for 53 coordination numbers. No formation energy or thermal conductivity was compared.", "properties": {"density": {"bar": "met", "least_change_taken_as_resolved": "12%"}, "Young's modulus": {"bar": "missed, with an error in a change of 21% (23% among films), against a bar of 11% and 64% for predicting no change", "least_change_taken_as_resolved": "26%"}, "refractive index": {"bar": "missed, with an error in a change of 4.1% among films, against a bar of 3.5% and 19% for predicting no change", "least_change_taken_as_resolved": "7%"}, "dielectric constant κ": {"bar": "missed, with an error in a change of 37% (45% among films), against a bar of 15% and 90% for predicting no change", "least_change_taken_as_resolved": "57%"}, "Tauc gap": {"bar": "missed, with an error in a change of 23%, against a bar of 9% and 39% for predicting no change", "least_change_taken_as_resolved": "26%"}, "mean bond length": {"bar": "missed, with an error in a change of 2.7% among films, against a bar of 2% and 22% for predicting no change", "least_change_taken_as_resolved": "4%"}, "mean coordination number": {"bar": "missed, with an error in a change of 13% (15% among films), against a bar of 10% and 69% for predicting no change", "least_change_taken_as_resolved": "17%"}}}, "atoms_in_the_cell": {"Al": 18, "Hf": 10, "O": 59, "Zn": 12}, "density_g_per_cm3": 5.822, "youngs_modulus_gpa": 148.905, "mean_coordination": 4.85, "mean_bond_length_angstrom": 1.953, "formation_energy_ev_per_atom": -2.965, "static_dielectric_constant": 12.769, "refractive_index": 1.885, "tauc_gap_ev": 4.546, "bulk_modulus_gpa": 129.923, "shear_modulus_gpa": 56.878, "electronic_dielectric_constant": 3.467, "hse06_gap_between_levels_at_gamma_ev": 4.646, "failures": [], "structure_from_the_learned_potential": {"cubic_cell_side_angstrom": 10.459, "positions_angstrom": {"Al": [[8.087, 9.046, 1.848], [4.687, 10.014, 7.41], [4.218, 7.013, 7.553], [10.363, 5.056, 9.806], [9.443, 4.83, 5.512], [5.566, 0.598, 1.974], [0.71, 2.527, 5.707], [8.501, 9.801, 6.429], [5.105, 6.575, 2.666], [3.034, 4.46, 3.266], [7.014, 4.513, 9.523], [8.678, 2.755, 0.441], [3.166, 1.16, 0.408], [10.328, 4.483, 2.379], [2.283, 4.92, 6.28], [10.355, 8.516, 4.077], [4.237, 6.075, 0.159], [2.216, 9.389, 9.292]], "Hf": [[0.193, 10.309, 0.921], [5.41, 8.822, 10.365], [7.291, 2.085, 6.747], [4.173, 1.722, 4.762], [5.617, 3.654, 1.854], [0.117, 7.524, 7.084], [8.332, 7.667, 9.468], [2.983, 7.522, 4.978], [8.441, 1.579, 3.547], [2.749, 9.453, 2.6]], "O": [[4.542, 7.189, 9.233], [6.532, 3.386, 8.221], [5.612, 2.646, 5.756], [2.53, 6.541, 6.971], [9.093, 8.639, 7.803], [6.516, 5.482, 2.729], [8.848, 8.041, 3.186], [1.611, 0.537, 9.829], [10.292, 1.925, 4.332], [8.795, 4.227, 9.912], [6.61, 2.032, 2.801], [0.669, 9.422, 2.745], [5.476, 4.821, 0.014], [1.502, 3.936, 2.646], [3.583, 2.226, 9.442], [6.945, 2.95, 0.333], [2.566, 5.676, 10.298], [1.455, 8.941, 7.79], [4.868, 7.567, 4.062], [2.296, 2.419, 4.895], [3.616, 0.639, 6.479], [4.054, 10.074, 1.048], [9.458, 1.308, 10.269], [5.383, 6.005, 6.718], [4.676, 7.46, 1.228], [6.367, 0.271, 0.242], [2.947, 5.388, 4.728], [2.459, 9.457, 4.638], [10.244, 6.555, 8.878], [7.359, 6.095, 8.777], [9.341, 8.956, 0.365], [0.847, 7.334, 5.087], [6.58, 9.661, 2.641], [6.789, 8.839, 8.849], [8.518, 3.38, 5.824], [4.297, 3.27, 3.468], [4.389, 0.293, 3.429], [0.807, 3.645, 9.276], [0.629, 4.279, 6.071], [4.054, 5.237, 2.059], [7.764, 0.68, 5.214], [4.255, 8.485, 6.58], [1.954, 0.932, 1.791], [2.502, 7.466, 2.866], [3.933, 9.726, 8.995], [9.53, 5.15, 3.781], [9.0, 6.312, 6.287], [1.0, 1.498, 7.087], [8.964, 0.226, 2.233], [3.235, 3.892, 7.332], [8.623, 0.772, 7.63], [10.053, 9.456, 5.572], [7.192, 7.882, 0.755], [5.947, 0.752, 7.825], [9.303, 3.058, 2.049], [1.71, 8.728, 0.426], [7.182, 8.659, 5.972], [4.55, 2.037, 1.212], [0.002, 5.649, 1.063]], "Zn": [[7.667, 0.168, 9.199], [1.346, 2.058, 3.139], [5.592, 1.914, 9.552], [0.211, 1.816, 8.832], [1.593, 6.857, 1.126], [1.521, 10.177, 6.229], [5.188, 4.161, 6.932], [2.688, 4.017, 9.386], [8.133, 6.304, 3.13], [2.901, 1.955, 7.667], [6.263, 8.928, 4.376], [7.143, 6.858, 6.803]]}}, "structure_relaxed_by_dft": {"cubic_cell_side_angstrom": 10.448, "positions_angstrom": {"Al": [[8.094, 9.025, 1.846], [4.694, 10.008, 7.401], [4.21, 7.008, 7.557], [10.354, 5.043, 9.783], [9.44, 4.844, 5.51], [5.572, 0.612, 1.97], [0.695, 2.528, 5.699], [8.494, 9.798, 6.428], [5.089, 6.568, 2.673], [3.019, 4.456, 3.257], [7.002, 4.511, 9.514], [8.66, 2.745, 0.439], [3.165, 1.159, 0.406], [10.304, 4.474, 2.377], [2.285, 4.911, 6.274], [10.357, 8.503, 4.073], [4.218, 6.074, 0.172], [2.223, 9.379, 9.279]], "Hf": [[0.207, 10.283, 0.916], [5.41, 8.815, 10.366], [7.297, 2.091, 6.74], [4.167, 1.721, 4.755], [5.604, 3.663, 1.851], [0.113, 7.531, 7.065], [8.339, 7.655, 9.464], [2.987, 7.516, 4.988], [8.429, 1.558, 3.522], [2.763, 9.43, 2.594]], "O": [[4.524, 7.189, 9.238], [6.525, 3.384, 8.209], [5.626, 2.639, 5.723], [2.529, 6.53, 6.968], [9.081, 8.644, 7.805], [6.495, 5.462, 2.741], [8.852, 8.032, 3.189], [1.607, 0.536, 9.815], [10.262, 1.92, 4.331], [8.786, 4.213, 9.891], [6.604, 2.037, 2.792], [0.683, 9.411, 2.748], [5.462, 4.826, 0.009], [1.488, 3.925, 2.639], [3.578, 2.22, 9.427], [6.929, 2.958, 0.333], [2.551, 5.673, 10.281], [1.457, 8.937, 7.78], [4.858, 7.583, 4.054], [2.285, 2.41, 4.891], [3.623, 0.645, 6.471], [4.06, 10.066, 1.043], [9.439, 1.293, 10.268], [5.364, 6.003, 6.707], [4.669, 7.46, 1.237], [6.366, 0.28, 0.242], [2.948, 5.38, 4.722], [2.469, 9.449, 4.634], [10.232, 6.545, 8.859], [7.349, 6.092, 8.773], [9.35, 8.913, 0.379], [0.851, 7.318, 5.08], [6.589, 9.662, 2.625], [6.788, 8.829, 8.851], [8.524, 3.396, 5.854], [4.283, 3.268, 3.46], [4.406, 0.286, 3.429], [0.805, 3.624, 9.261], [0.633, 4.281, 6.059], [4.036, 5.236, 2.044], [7.76, 0.681, 5.209], [4.25, 8.478, 6.584], [1.962, 0.916, 1.787], [2.498, 7.444, 2.866], [3.939, 9.727, 8.986], [9.512, 5.142, 3.777], [8.988, 6.331, 6.271], [0.997, 1.494, 7.072], [8.972, 0.208, 2.224], [3.237, 3.881, 7.321], [8.636, 0.788, 7.627], [10.044, 9.426, 5.577], [7.189, 7.859, 0.764], [5.958, 0.751, 7.807], [9.275, 3.05, 2.052], [1.723, 8.72, 0.429], [7.156, 8.673, 5.98], [4.539, 2.04, 1.211], [10.433, 5.634, 1.053]], "Zn": [[7.666, 0.168, 9.192], [1.335, 2.036, 3.136], [5.585, 1.917, 9.534], [0.175, 1.797, 8.802], [1.571, 6.851, 1.133], [1.54, 10.176, 6.219], [5.19, 4.152, 6.907], [2.688, 4.007, 9.379], [8.109, 6.305, 3.138], [2.881, 1.947, 7.663], [6.252, 8.956, 4.372], [7.123, 6.865, 6.802]]}}, "run_times": ["melt and quench on the learned potential PET-MAD-S 1.6 (with VASP's single points, to correct its pressure), 6 runs (99 to 102 atoms): 7,005 to 9,518 s each on 4 vCPUs (AMD EPYC).", "r²SCAN+rVV10 relaxation in VASP, 6 runs (99 to 102 atoms): 559 to 1,709 s each on 16 vCPUs (AMD EPYC, Intel Xeon).", "r²SCAN response to a field in VASP, 4 runs (99 to 102 atoms): 1,364 to 1,686 s each on 16 vCPUs (AMD EPYC).", "r²SCAN+rVV10 force constants in VASP, 4 runs (99 to 102 atoms): 823 to 1,347 s each on 16 vCPUs (AMD EPYC, Intel Xeon).", "r²SCAN+rVV10 elastic constants in VASP, 6 runs (99 to 102 atoms): 1,846 to 2,462 s each on 16 vCPUs (AMD EPYC, Intel Xeon).", "HSE06 levels in VASP, 4 runs (99 to 102 atoms): 199 to 228 s each on 16 vCPUs (AMD EPYC).", "r²SCAN optical spectrum in VASP, 4 runs (99 to 102 atoms): 517 to 890 s each on 16 vCPUs (AMD EPYC, Intel Xeon)."]}